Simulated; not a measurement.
{"formula": "Ba8Sb5H", "space_group": "I-4", "property": "Bader charges", "method": {"name": "r²SCAN+rVV10, with Bader's analysis of the density", "program": "our DFT code", "known_error": "In our tests on over 100 crystals, our DFT code's and VASP's mean charges of an element differed by 0.01 e in the median, and by about 0.3 e at most, in perchlorates, where our DFT code's match a calculation with all the electrons."}, "notes": ["A Bader charge is not an oxidation state: in a salt it's usually smaller, and in an alloy it also counts how the atoms share the space.", "Our own script averages the atoms' charges, and gives any maximum of the density on a bond between two like atoms of a non-metal or metalloid to those atoms.", "The values leave out spin–orbit coupling.", "The remaining notes are on the crystal's structure and ground state.", "The gap in r²SCAN+rVV10 is typically 20 to 30% too narrow, by our tests.", "With spin–orbit coupling a gap in r²SCAN+rVV10 is usually too narrow, so it needn't be nearer the real one than the gap without."], "structure": {"cell": {"a": 10.345, "c": 10.455}, "sites": [["Ba", "8g", 0.0716, 0.1796, 0.3], ["Ba", "8g", 0.0747, 0.3176, 0.9348], ["Sb", "2a", 0, 0, 0], ["Sb", "8g", 0.1274, 0.2482, 0.6201], ["H", "2c", 0, 0.5, 0.25]], "relaxed_in": "r²SCAN+rVV10", "starting_structure": "a calculated one from the Alexandria database"}, "values": {"mean_charges_e": {"Ba": 1.26, "Sb": -1.86, "H": -0.8}, "mean_basin_volumes_Å3": {"Ba": 31.9, "Sb": 55.3, "H": 28.0}}, "ground_state": {"method": "r²SCAN+rVV10", "program": "our DFT code", "energy_above_hull_meV_per_atom": 46, "magnetic_order": "none"}, "run_times": {"this_property": ["Our DFT code, r²SCAN+rVV10 single point with Bader charges (14 atoms, 72 k-points): 74 s on 4 vCPUs (Intel Xeon)."]}}